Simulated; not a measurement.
{"formula": "NdAu3Al7", "space_group": "R-3c", "property": "Mössbauer parameters", "of": {"nucleus": "197Au"}, "method": {"name": "r²SCAN", "program": "our DFT code", "known_error": "Those of linear gold(I) were 11 to 38% too small, and those of square-planar gold(III) up to 1.9 mm/s off, most of all where the measured one is near zero."}, "notes": ["Spin–orbit coupling is left out, which can move the gradients at and beside Au. In our tests it moved some heavy elements' by next to nothing, and Bi's in Bi₂Se₃ by over half.", "The line was fitted to shifts from −1.47 to +2.45 mm/s, so one outside that range may be further off.", "The remaining notes are on the crystal's structure and ground state.", "Nd is calculated as trivalent, with its 4f electrons held in the core, so their moment and levels are left out. Its PAW file is pslibrary's, regenerated with an added f projector that was set by agreement with VASP.", "The ground state's values with spin–orbit coupling are our DFT code's without it, plus the changes that VASP finds in r²SCAN, since our DFT code can't add it with our PAW files that hold 4f electrons in the core."], "values": {"sites": {"Au": {"isomer_shift_mm_per_s": null, "quadrupole_splitting_mm_per_s": -0.75, "Vzz_1e21_V_per_m2": -6.41, "asymmetry": 0.79, "Vzz_axis": "at 23° to its shortest bond (to Al)"}}}, "structure": {"cell": {"a": 8.111, "c": 21.089}, "sites": [["Nd", "6b", 0, 0, 0], ["Au", "18e", 0.3225, 0, 0.25], ["Al", "6a", 0, 0, 0.25], ["Al", "36f", 0.0099, 0.2041, 0.1371]], "relaxed_in": "r²SCAN", "starting_structure": "a measured one from the Crystallography Open Database"}, "ground_state": {"method": "r²SCAN", "program": "our DFT code", "energy_above_hull_meV_per_atom": 14, "magnetic_order_without_4f_moments": "none"}, "notes_on_the_results": {"notes": ["The parameters are for atoms at rest. Velocities are for the γ ray of 77.3 keV. The splitting has the sign of eQVzz, for the ground level's tabulated quadrupole moment Q of +547 mb (Stone, IAEA, INDC(NDS)-0833, 2021).", "At Au the isomer shift comes out as +4.58 mm/s.", "At Au, a coarser mesh of k-points changes the quadrupole splitting by 0.05 mm/s.", "By Löwdin's projections in our DFT code, Au's d orbitals hold 9.49 electrons, and dxy + dx²−y² − (dxz + dyz)/2 − dz² is 0.00, with z along the axis of Vzz. These counts move charge from anions to cations, so they compare only between sites with like neighbours, and to about 0.03 electron. A positive imbalance makes Vzz more positive, but uneven p orbitals, which aren't counted, often outweigh it.", "The isomer shift is against a source in Pt, from the density at the nucleus by a straight line that is fitted to the measured shifts of 12 sites. It misses those by nearly a fifth of their range, so the shift isn't given as a value. Any hyperfine field from the 4f moments of Nd is left out."]}, "run_times": {"this_property": ["Our DFT code, r²SCAN single point with electric field gradients (22 atoms, 8×8×8 k-mesh): 63 s on 4 vCPUs (Intel Xeon).", "Our DFT code, r²SCAN single point with electric field gradients on a coarser k-mesh as a check (22 atoms, 6×6×6 k-mesh): 62 s on 4 vCPUs (Intel Xeon).", "Our DFT code, r²SCAN single point (22 atoms, 6×6×6 k-mesh): 23 s on 16 vCPUs (AMD EPYC).", "Together these used 14 vCPU-minutes."]}}